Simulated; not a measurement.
{"formula": "Ba3MgPu2O9", "space_group": "P-3m1", "property": "effective masses", "method": {"name": "r²SCAN without spin–orbit coupling or phonons, as the bare bands' conductivity masses, averaged over each edge's carriers at 300 K", "program": "The DFT code and BoltzTraP2 26.3.1"}, "notes": ["A carrier's mass is the harmonic mean over directions.", "The distance to the next band is the least at one k-point, among the states within 0.1 eV of the edge.", "The moments are held in their order, which a real crystal may have lost at 300 K. Another order, even of nearly the same energy, can halve or double a heavy mass.", "Values are capped at 50 mₑ. A heavier mass is only rough, and the interpolation's noise can make it far too light.", "In reality an actinide's 5f bands are much changed by spin–orbit coupling and by correlation, which are left out, so the figures for any edge that is made of them are only a rough guide.", "The remaining notes are on the crystal's structure and ground state.", "A partly filled 5f shell has several states in r²SCAN, and a calculation can end in one that is up to 0.1 eV per atom above the lowest, with another gap and another ranking of the magnetic orders.", "r²SCAN puts the filled 5f levels of plutonium too high and the empty ones too low, so the real gap may be much wider than r²SCAN's, as it was by 1.5 to 2 eV in our tests of three dioxides.", "r²SCAN can choose the wrong magnetic order, or give one to a crystal that really has none."], "caution": "Some of these results are doubtful; see the notes after them.", "values": {"electron_mass_mₑ": 29, "electron_masses_by_direction_mₑ": {"in the ab plane": 20, "along c": "over 50"}, "electron_density_of_states_mass_mₑ": 25, "effective_density_of_conduction_states_at_300_K_per_cm3": 3e+21, "distance_to_the_next_conduction_band_of_its_spin_eV": 0.0, "hole_mass_mₑ": 11, "hole_masses_by_direction_mₑ": {"in the ab plane": 8.1, "along c": "over 50"}, "hole_density_of_states_mass_mₑ": 11, "effective_density_of_valence_states_at_300_K_per_cm3": 9.5e+20, "distance_to_the_next_valence_band_of_its_spin_eV": 0.01}, "structure": {"cell": {"a": 5.995, "c": 7.387}, "sites": [["Ba", "1a", 0, 0, 0], ["Ba", "2d", "1/3", "2/3", 0.3445], ["Mg", "1b", 0, 0, 0.5], ["Pu", "2d", "1/3", "2/3", 0.8224], ["O", "3e", 0.5, 0, 0], ["O", "6i", 0.1671, 0.8329, 0.6657]], "relaxed_in": "r²SCAN", "starting_structure": "a calculated one from the Alexandria database"}, "ground_state": {"method": "r²SCAN", "program": "dft", "energy_above_hull_meV_per_atom": 5, "magnetic_order": "antiferromagnetic"}, "notes_on_the_results": {"notes": ["Electrons: 19.6 mₑ in the ab plane and over 17000 along c, with a harmonic mean of 29.5. Their density-of-states mass, with all bands and valleys, is 24.5 mₑ. At the edge's own wavevector, the next band of its spin lies 0.01 eV higher. Among the states within 0.1 eV of the edge, that vertical distance falls to zero.", "Holes: 8.12 mₑ in the ab plane and 53 along c, with a harmonic mean of 11.3. Their density-of-states mass, with all bands and valleys, is 11.3 mₑ. At the edge's own wavevector, the next band of its spin lies 0.10 eV lower. Among the states within 0.1 eV of the edge, that vertical distance falls to about 0.01 eV.", "The gap of these bands, 1.06 eV, is well under HSE06's, 2.91, so their edges may be other states than the real ones, or have other shapes.", "The magnetic cell is twice as large as the crystal's primitive cell. That folds the bands, so the next band can be the same one, brought from another wavevector.", "The remaining notes are on the crystal's structure and ground state.", "The ground state's moments on plutonium are the spins alone, without the orbital moments that spin–orbit coupling brings. The real moments on plutonium, and their order, may be quite different, or they may vanish."], "on_the_method": {"known_error": "We have no test on magnets or on bands as narrow as its electrons' and holes', whose masses depend strongly on the functional, and whose real carriers often hop as small polarons."}}, "run_times": {"this_property": ["r²SCAN single point with band energies, 5 runs (30 atoms, 144 k-points, spin-polarised): from 28 s (bands at 19 k-points) to 6.4 min (bands at 320 k-points) on 16 vCPUs, summing to 14 min.", "BoltzTraP2, band interpolation and Boltzmann transport (30 atoms, 18 bands, 106 irreducible k-points): 4 s on 4 vCPUs (AMD EPYC).", "Together these used 3.8 vCPU-hours."]}}